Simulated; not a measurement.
{"formula": "La3Fe4Ga4", "space_group": "I-43m", "property": "altermagnetism and spin splitting", "method": {"name": "r²SCAN", "program": "dft", "known_error": "Its classing of a given order agreed with a second analysis for all 137 antiferromagnets in our tests, so it is as sure as the calculated order and structure."}, "notes": ["In the calculated order, spins are parallel out to 2.49 Å, and opposed in half of the Fe–Fe pairs at 4.84 Å and in 2/3 at 6.18 Å. The real crystal's pattern can be another.", "The remaining notes are on the crystal's structure and ground state.", "r²SCAN puts the magnetic metals Cr, Fe and Co too low in energy beside many of their compounds, so one that has been made can seem unstable, most of all where that element is among its competing phases.", "A non-collinear magnetic order, of which none was calculated, may be lower.", "r²SCAN can give a metal moments that are too large, or that the real one lacks, and can choose the wrong order."], "caution": "The crystal's structure or ground state is in some doubt; see the notes after the results.", "values": {"is_altermagnet": false, "largest_spin_moment_within_a_sphere_μB": 2.78, "best_other_order_less_best_altermagnet_meV_per_magnetic_atom": -111}, "structure": {"cell": {"a": 7.679}, "sites": [["La", "6b", 0, 0.5, 0.5], ["Fe", "8c", 0.1145, 0.1145, 0.1145], ["Ga", "8c", 0.3003, 0.3003, 0.3003]], "relaxed_in": "r²SCAN", "starting_structure": "a calculated one from the Alexandria database"}, "ground_state": {"method": "r²SCAN", "program": "dft", "energy_above_hull_meV_per_atom": 159, "magnetic_order": "antiferromagnetic"}, "notes_on_the_results": {"notes": ["It isn't an altermagnet, since a translation takes one spin's atoms to the other's, which makes the two spins' bands the same at every k-point. Of the orders that were searched, the best altermagnet lies 111 meV per Fe higher. That compares the best order of each sort on the structure and k-points of the search's rougher runs, and so leaves out what each gains by relaxing.", "The remaining notes are on the crystal's structure and ground state.", "In its magnetic order, a distortion strains the crystal by up to 0.8% and shifts atoms by up to 0.09 Å, which is averaged out in the structure that is given."]}}